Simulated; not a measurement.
{"formula": "NaCrO2", "space_group": "R-3m", "property": "lattice thermal conductivity", "of": {"temperature_K": 600}, "method": {"name": "the phonons' Boltzmann equation with three-phonon, four-phonon and isotope scattering but none by spins, and wave-like tunnelling between branches, on forces from r²SCAN+U", "program": "The DFT code, phono3py 4.13 and FourPhonon 1.3, with our own scripts for the force constants", "known_error": "In our test of r²SCAN near 300 K on 44 crystals that are bonded in three dimensions, it lay typically 13% above single crystals' measured values and 50% above polycrystals', and one in ten was off by a factor of 2. None of those was a metal or a magnet, or held hydrogen."}, "notes": ["The conductivity is a mean over directions, for the perfect lattice as it is at 0 K, whether or not that survives to this temperature.", "The force constants were fitted to the forces in 40 randomly displaced supercells, with Born charges found by perturbation theory with PBEsol+U, on the crystal as relaxed in that, with a U of 2.8 eV on Cr.", "The strongest bonds set the cubic forces' share, which says little of a loosely held atom.", "The carriers' medians are weighted by the heat that each mode carries, and that of the free path needn't be the product of the other two. These medians follow whichever modes still carry the heat, so more scattering can raise them.", "The carriers' speed along a direction is only its part that way, and the figures that name no direction are of the mean.", "Branches are counted from the lowest at each wavevector.", "The phonons' mesh has 3,969 wavevectors, and a listed mode's share of the heat is that of all its equivalent wavevectors together. The modes nearest Γ also stand for the longer waves that the mesh misses, so their shares, and those of the lowest frequencies, depend on the mesh.", "Tunnelling between branches is in the conductivity, and is left out of the shares of the heat and of the medians.", "The crystal is taken as perfectly ordered, and any mixing of its elements on one kind of site, as in a solid solution, would usually lower the conductivity, and greatly if their masses differ widely.", "The heat capacity and the diffusivity too are the vibrations' alone.", "Wavevectors q are in the reciprocal axes of the conventional cell.", "The remaining notes are on the crystal's structure and ground state.", "In our tests on oxides, the gap in r²SCAN with a U missed measured ones by 0.5 eV on average, and was about as often too wide as too narrow.", "r²SCAN+U can choose the wrong magnetic order, or give one to a crystal that really has none."], "caution": "The crystal's structure or ground state is in some doubt; see the notes after the results.", "values": {"conductivity_W_per_m_K": 11, "conductivity_by_axis_W_per_m_K": {"a": 14, "b": 14, "c": 5.0}, "isotopically_pure_conductivity_W_per_m_K": 11, "conductivity_in_100_nm_grains_W_per_m_K": 9.0, "conductivity_by_axis_within_one_100_nm_grain_W_per_m_K": {"a": 12, "b": 12, "c": 3.7}, "frequency_below_which_heat_is_carried_in_100_nm_grains_cm-1": {"50%": 177, "90%": 331}, "percent_of_heat_by_the_lowest_three_branches_in_100_nm_grains": 69, "lattice_thermal_diffusivity_mm2_per_s": 2.8, "isochoric_heat_capacity_MJ_per_m3_K": 3.79, "heat_carriers": {"median_free_path_nm": 10, "median_speed_km_per_s": 4.1, "median_lifetime_ps": 2.4, "percent_of_heat_capacity_that_carries_half_the_heat": 3.8}, "heat_carriers_along_the_best_direction": {"median_speed_km_per_s": 3.2, "median_lifetime_ps": 2.2, "percent_of_heat_capacity_that_carries_half_the_heat": 2.8}, "heat_carriers_along_the_worst_direction": {"median_speed_km_per_s": 2.9, "median_lifetime_ps": 4.5, "percent_of_heat_capacity_that_carries_half_the_heat": 0.52}, "frequency_below_which_heat_is_carried_cm-1": {"50%": 159, "90%": 322}, "percent_of_heat_by_frequency_cm-1": {"0 to 50": 8, "50 to 100": 18, "100 to 150": 21, "150 to 200": 18, "200 to 250": 13, "250 to 300": 9, "300 to 350": 7, "350 to 400": 1, "400 to 450": 0, "over 450": 5}, "percent_of_heat_by_branch": {"1": 25, "2": 25, "3": 23, "4": 9, "5": 7, "6": 6, "7 to 12": 5}, "modes_that_carry_the_most_heat": [{"branch": 3, "at": "q = (1/21, 0, 0)", "equivalent_wavevectors": 6, "frequency_cm-1": 50, "speed_km_per_s": 8.1, "lifetime_ps": 16, "percent_of_heat": 2.7}, {"branch": 1, "at": "q = (0, 1/21, 1/3)", "equivalent_wavevectors": 6, "frequency_cm-1": 42, "speed_km_per_s": 4.6, "lifetime_ps": 37, "percent_of_heat": 1.9}, {"branch": 2, "at": "q = (1/21, 0, 0)", "equivalent_wavevectors": 6, "frequency_cm-1": 32, "speed_km_per_s": 5.3, "lifetime_ps": 26, "percent_of_heat": 1.8}, {"branch": 2, "at": "q = (1/21, 0, 1/3)", "equivalent_wavevectors": 6, "frequency_cm-1": 44, "speed_km_per_s": 4.7, "lifetime_ps": 31, "percent_of_heat": 1.7}, {"branch": 3, "at": "q = (0, 0, 1/3)", "equivalent_wavevectors": 2, "frequency_cm-1": 51, "speed_km_per_s": 7.2, "lifetime_ps": 20, "percent_of_heat": 1.1}, {"branch": 3, "at": "q = (1/21, 1/21, 0)", "equivalent_wavevectors": 6, "frequency_cm-1": 87, "speed_km_per_s": 8.0, "lifetime_ps": 8.4, "percent_of_heat": 1.1}, {"branch": 3, "at": "q = (0, 2/21, 1/3)", "equivalent_wavevectors": 6, "frequency_cm-1": 106, "speed_km_per_s": 7.4, "lifetime_ps": 9.4, "percent_of_heat": 0.9}, {"branch": 1, "at": "q = (1/21, 0, 1/3)", "equivalent_wavevectors": 6, "frequency_cm-1": 39, "speed_km_per_s": 4.4, "lifetime_ps": 20, "percent_of_heat": 0.9}], "heat_capacity_weighted_anharmonic_linewidth_percent_of_frequency": 2.3, "cubic_forces_at_classical_thermal_displacements_percent_of_harmonic": 21, "four_phonon_percent_of_heat_carrying_phonons_scattering": 15, "tunnelling_percent_of_conductivity": 3}, "structure": {"cell": {"a": 2.977, "c": 15.889}, "sites": [["Na", "3a", 0, 0, 0], ["Cr", "3b", 0, 0, 0.5], ["O", "6c", 0, 0, 0.233]], "relaxed_in": "r²SCAN+U (U = 1 eV on Cr)", "starting_structure": "a calculated one from the Materials Project"}, "ground_state": {"method": "r²SCAN+U", "program": "dft", "energy_above_hull_meV_per_atom": 0, "magnetic_order": "antiferromagnetic"}, "notes_on_the_results": {"notes": ["The forces are those of the antiferromagnetic state that was calculated, at 0 K. Its spins then have less symmetry than the crystal, so the fit averages the force constants over their domains, and misses the harmonic forces by 4.5%. Heat that the spins carry is left out, and so is their scattering of phonons. That scattering would lower the lattice's part, above all where the spins are disordered. In our test at 300 K, MnF₂, MnO and MnTe, and NiO and Fe₂O₃ with a U, came out at 0.7 to 1.4 times their measured conductivities, but Cr₂O₃ at 3.4 times.", "The conductivity would be 20% higher without four-phonon scattering, and 4% lower in the relaxation-time approximation.", "Our own correction for the longest sound waves, which phono3py's mesh samples poorly, gives 5% of the conductivity.", "The grains' walls are taken to scatter every phonon. The conductivity in grains includes 0.28 W/(m K) of tunnelling, which was calculated again with the walls' scattering added to the modes' widths. The values by axis within one grain include tunnelling.", "By the fitted force constants, the lowest optical mode at Γ is 191 cm⁻¹, moving the atoms mostly perpendicular to c, with 77% of its kinetic energy on Na and 20% on Cr; and the lowest mode of the waves that double the cell, at q = (0, 0, 3/2), is 93 cm⁻¹, moving the atoms mostly perpendicular to c, with 68% of its kinetic energy on Cr and 32% on O. A mode can be low because its atoms are heavy, so these shares needn't show which atom is held most loosely.", "A separate calculation of its harmonic spectrum, by frozen waves, found no imaginary mode at its own wavevectors.", "The remaining notes are on the crystal's structure and ground state.", "A non-collinear magnetic order, of which none was calculated, is likely to be lower.", "In its magnetic order, a distortion strains the crystal by up to 0.3% and shifts atoms by up to 0.01 Å, which is averaged out in the structure that is given."]}, "run_times": {"this_property": ["Drawing of randomly displaced supercells: 2 s on 4 vCPUs (AMD EPYC).", "r²SCAN+U single point, 44 runs (spin-polarised): from 10 s (48 atoms, 2×2×2 k-mesh) to 43 s (80 atoms, 12 k-points) on 16 vCPUs (AMD EPYC), summing to 13 min.", "PBEsol+U single point (16 atoms, 60 k-points, spin-polarised): 9 s on 4 vCPUs (AMD EPYC).", "PBEsol+U single point (16 atoms, 240 k-points, spin-polarised): 7 s on 16 vCPUs (AMD EPYC).", "PBEsol+U relaxation (16 atoms, 60 k-points, spin-polarised, 6 steps): 9 s on 16 vCPUs (AMD EPYC).", "PBEsol+U single point with band energies, 3 runs (16 atoms, 240 k-points, spin-polarised): from 9 s (bands at 28 k-points) to 15 s (bands at 127 k-points) on 16 vCPUs (AMD EPYC), summing to 33 s.", "PBEsol+U DFPT permittivity and Born charges with their ground state (16 atoms, 90 k-points, further k-points of its own for the field's response, spin-polarised): 18 s on 16 vCPUs (AMD EPYC).", "phono3py and FourPhonon, phonon Boltzmann transport with three-phonon scattering and randomly sampled four-phonon processes, after a fit of force constants to given forces (4 atoms, 3,969 three-phonon q-points): 2.2 min on 16 vCPUs (AMD EPYC).", "Together these used 4.5 vCPU-hours."]}}